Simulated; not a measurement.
{"formula": "ErPS4", "space_group": "I4_1/acd", "property": "effective masses", "method": {"name": "r²SCAN without spin–orbit coupling or phonons, as the bare bands' conductivity masses, averaged over each edge's carriers at 300 K", "program": "Our DFT code and BoltzTraP2 26.3.1", "known_error": "We have no test with 4f electrons in the core, and in our tests against HSE06 with spin–orbit coupling, r²SCAN's mean masses were 8% off for the electrons of 12 semiconductors and 13% off for the holes of nine, which were mostly too light."}, "notes": ["A carrier's mass is the harmonic mean over directions.", "The distance to the next band is the least at one k-point, among the states within 0.1 eV of the edge.", "Real 4f levels, which are left out, can lie within the gap, and then take the place of a band edge.", "Spin–orbit coupling splits a degenerate valence top, and can make the holes' density-of-states mass lighter.", "Coordinates of k are in the reciprocal axes of the conventional cell.", "The remaining notes are on the crystal's structure and ground state.", "A real form can lie above another if it is made at high pressure or temperature. DFT can also misrank two forms, as r²SCAN puts rutile above anatase, and hcp Co above bcc.", "Er is calculated as trivalent, with its 4f electrons held in the core, so their moment and levels are left out. Its PAW file is pslibrary's, regenerated with an added f projector that was set by agreement with VASP.", "The gap in r²SCAN is usually too narrow, but the 4f levels that are left out, above all Pr's and Tb's, can really lie inside a wide gap, and make the real one narrower still."], "structure": {"origin_choice": 2, "cell": {"a": 10.669, "c": 18.958}, "sites": [["Er", "8a", 0, 0.25, 0.375], ["Er", "8b", 0, 0.25, 0.125], ["P", "16e", 0.0374, 0, 0.25], ["S", "32g", 0.066, 0.995, 0.66], ["S", "32g", 0.0867, 0.1137, 0.0038]], "relaxed_in": "r²SCAN", "starting_structure": "a measured one from the Crystallography Open Database"}, "values": {"electron_mass_mₑ": 1.6, "electron_masses_by_direction_mₑ": {"in the ab plane": 1.8, "along c": 1.4}, "electron_density_of_states_mass_mₑ": 3.7, "effective_density_of_conduction_states_at_300_K_per_cm3": 1.8e+20, "conduction_bottom_at": "near k = (0.27, 0.07, 1)", "distance_to_the_next_conduction_band_eV": 0.0, "hole_mass_mₑ": 1.5, "hole_masses_by_direction_mₑ": {"in the ab plane": 2.0, "along c": 0.96}, "hole_density_of_states_mass_mₑ": 2.3, "effective_density_of_valence_states_at_300_K_per_cm3": 8.5e+19, "valence_top_at": "zone-boundary point k = (0, 0, 1)", "distance_to_the_next_valence_band_eV": 0.0}, "ground_state": {"method": "r²SCAN", "program": "our DFT code", "energy_above_hull_meV_per_atom": 11, "magnetic_order_without_4f_moments": "none"}, "notes_on_the_results": {"notes": ["Two bands meet at the valence top, to within 5 meV.", "The remaining notes are on the crystal's structure and ground state.", "The crystal lies 11 meV per atom above another structure of this formula, one built by analogy with a form of LuPS₄, in space group P2_1/c."]}, "run_times": {"this_property": ["Our DFT code, r²SCAN single point with band energies, 7 runs (48 atoms, 16 k-points): from 11 s (bands at 1 k-point) to 2.4 min (bands at 320 k-points) on 16 vCPUs (AMD EPYC), summing to 8.8 min.", "BoltzTraP2, band interpolation and Boltzmann transport (48 atoms, 14 bands, 371 irreducible k-points): 11 s on 4 vCPUs (AMD EPYC).", "Together these used 2.4 vCPU-hours."]}}